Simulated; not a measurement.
{"film": "TaN", "face": "ε-TaN(10-11)", "precursor": "Ta(CH3)3Cl2", "co_reactants": ["N2H4"], "about": "A calculated cycle of thermal atomic layer deposition (ALD), in growth on one face of the film itself, so it says nothing of nucleation on another material. Its values are calculated, and use a measurement only where they say so. The precursor and the process may never have been tried, and volatility wasn't calculated. * marks an adsorbed species, (g) a gas and (s) a solid. Formulas show which atoms are joined, and no multiple bonds.", "caveat": "In rev-vdW-DF2's tests of this slab with Cl, CO and an adatom, a finer k-mesh than the energies' moved an energy of adsorption by up to 0.02 eV (0.7%), a wider cell (where the site was the same) by 0.006 eV (0.3%), and more held layers by 0.03 eV (1.1%), where the percentages are of those energies' mean size. Vibrations are taken on a rigid slab, so by the reduced mass the stretch of a bond to one of its N, other than H's, can be a quarter or more too low. The film is taken to be this form of the crystal, though it may grow in another, or be amorphous.", "series": ["Thermal ALD on ε-TaN(10-11) with N2H4, in which the metal's precursor changes", "Thermal ALD on ε-TaN(10-11) from Ta(CH3)3Cl2, in which the co-reactant changes", "Thermal ALD from Ta(CH3)3Cl2 and N2H4, in which the film or its face changes"], "conditions": "Ta(CH3)3Cl2 at 10 Pa for 2 s, then N2H4 at 100 Pa for 10 s, each followed by 5 s in vacuum.", "method": {"slab": "The slab was cut from the crystal at rev-vdW-DF2's lattice (a = 5.210, c = 2.913 Å), and is 9.2 Å thick, with its lowest 58% of atoms held and N outermost. In rev-vdW-DF2 it had the lowest surface energy of 12 endings with the film's own formula, of 4 low-index faces that aren't polar, each in its smallest cell.", "dft": "Plane-wave PAW DFT in our DFT code. Each adsorbed fragment and each step was calculated alone on a slab about 11 to 14 Å wide. Learned potentials proposed poses and paths, and rev-vdW-DF2 gave the structures and the adsorbates' harmonic vibrations. r²SCAN+rVV10, optB88-vdW and RPBE are single points on those. optB88-vdW is close kin to rev-vdW-DF2, so their agreement shows little. RPBE has no dispersion, and can leave a molecule unbound on those structures, which acts as a false barrier to its landing, so its kinetics means little for bulky precursors.", "network": "The steps were listed by rule: the loss of each ligand, the scissions of small fragments, chosen transfers of H and of ligands, and the ways to volatile products. A step outside that list may be faster. A metal complex or silane that any of our cycles doses is taken only in the pose in which it lands, even where a step makes it on the face. Some have a form that is lower by 0.2 to about 2 eV, so such a step can be far too slow. No step here joins C* to C2*, which can matter. On a nitride the metal can also take one NH3, or a fragment of it, which may have fewer H as ligands leave. It keeps that while its other ligands leave in one assumed order. The metal and its N then join a nitride as at a kink, bare or with one adsorbed O, or in the further run with one halogen, and nitrides can grow in every run. No N bridges two adsorbed metal atoms, and the slab's own N can be bonded to, but leaves only by way of the solid. An amine or a hydrazine gives the metal N only by breaking on the face. For crowding, species with only N, H and the metal count as a co-reactant's, whichever reactant brought their N.", "rates": "Harmonic transition-state theory, on the adsorbates' own modes less a saddle's lowest, with those under 50 cm⁻¹ raised to that, and ideal gases with their full entropy. There's no tunnelling, and equivalent paths count once. Diffusion and a molecule's landing in its adsorbed state are assumed to have no barrier. An atom joins or leaves a solid, with no barrier, as a bare adatom. On a flat face a lone one usually lies well above the solid, so the last ligand may leave more easily at a real step or island. A metal atom can also do so with one of the face's O, as at a kink, and in a further run with one halogen. Either can give etching, which may or may not be real. Where DFT's layers of a compound film's own elements, or of Al or Zn, gather into islands, atoms also pass straight between those and the solids, which can speed etching as well as growth, though a step's values are a lone adatom's. Other atoms first have to leave theirs.", "simulation": "Our own mean-field rate equations, with 15 sites a nm² and nothing fitted to measurements, ran from the clean face for up to 100 cycles. Residues can go on building up for thousands, so even a growth that isn't marked as still changing may later fall, or stop. By-products never return, one with a metal, Si or B but no C or H leaves no faster than its vapour pressure in that functional allows (where it isn't also a reactant, and the calculated solids and 100 Pa of O2 can make it up; RPBE's is often many powers of ten above the others', and can give false etching), and the face keeps its structure. In a cycle, residues stay on top and block the face, and a solid that their chemical potentials favour is only noted. The precursor was also run by itself, on the steps that all its cycles on this face share, and once more with its metal's carbides, nitrides, oxides and phosphides free to grow and one atomic layer of the film within reach. Any carbon of its own can also become graphite, with no barrier, in a third such run, and in no other. In those three its own O, and its N except on a nitride, are crowded as its other fragments are. No other solid has a surface of its own, so the model can miss the growth of an oxide that ends a real window. The cycles ended sooner only where they repeated exactly, or were very slow to integrate. Any others are marked as still changing if their deposit varied by over 5% plus 0.005 atoms a nm² in the last 30, unless they swing. A swing's mean can depend on the time steps. The metal and each calculated compound of the film's two elements can grow, with no barrier to nucleation or to mixing, though a bare metal atom reaches a compound only through its pure solid, and one atomic layer of the earlier film can react in each cycle, or in the whole of a reactant's run by itself. Many windows rest on that depth. Bare foreign adatoms that are under 1e-20 a site name no solid, unless the face also holds islands of them, or bare carbon chains.", "crowding": "A fragment's binding weakens as in DFT's layers of it, or of one with the same two or more atoms other than H, and steeply beyond the densest, which a small cell can make too sharp for a large ligand. Any other, and NH3, is raised by the layer's spreading pressure times its van der Waals footprint, and if it's volatile by at most its binding. Any attraction in DFT's layers is left out, unless single atoms gather into islands. A gas with a calculated vapour pressure counts as volatile above 1e-4 Pa, a sharp switch that can itself start or stop the growth. Only this cycle's own layers lend their curves, so another cycle on this face may crowd the same fragment differently. A molecule that may lie on top of the layer takes almost no room, so one that evaporates slowly can pile up past a layer. A metal complex's saddle is raised as its reactants are, and any other by the mean of its two sides. There are no hydrogen bonds between unlike species, so NH3 and H2O are hindered too much. In 5678 of our rev-vdW-DF2 calculations of a fragment or a saddle in a layer of another, made after this rule was chosen, the mean rise was 0.52 eV, and 0.80 eV by this rule, whose mean error was 0.50 eV (77% of the rises' mean size). 40% of those layers were of O, CO, Cl or F, and 75% on pure metals. A full layer can jam, since a step's products need their whole size in it, which can give a false lack of growth. Growth can be very sensitive to those sizes: making one residue 7% smaller cut one cycle's a hundredfold, and giving fragments that differ only in H their own sizes, in place of one, moved some onsets by over 200 K, in several functionals alike. The model also assumes that H crowds only H, that bare metal atoms crowd only each other, that a co-reactant's own O, N, halogen, Si, B, Al or Zn species crowd only each other (but for O beside a halide or oxide precursor), and that all the rest crowd each other. In DFT's layers those groups do crowd each other. The assumption stands in for a real layer's defects and for reactions on top of it, so the groups' amounts can add up to more than a real face holds. One further run has a single group."}, "checks_against_measurements": ["This model missed our pass mark against published processes (70% of each outcome right, and temperatures within 50 K, better than guessing their median and 75% in order). So did an earlier version, whose cases guided its changes. It ran at its own doses, on flat faces, and is fitted to no case, but wasn't built blind to any. Growth counted, self-limited or not, at any temperature that the paper tried, unless one foreign solid stayed favoured. The figures are rev-vdW-DF2's. Its new cases are too few for a pass. Of 6 processes that grew the metal, it grew it in 3, but all of those are just old cases with one more dose. In 6 that grew an oxide or a nitride, it grew no metal, but nothing else either. For 7 precursors, its temperatures of decomposition were a mean 219 K from the published ones (42% of the absolute temperature; +162 K with its sign), or 120 K (23%; +40 K) if their carbon can become graphite, against 85 K for guessing their median. Many of the published ones are only upper bounds, and one is disputed. On the old cases, which are no test of the changes, it grew the metal in 19 of the 24 that did (RPBE in 4, and rev-vdW-DF2 in 2 if every adsorbate crowds every other), and wrongly in 3 of the 11 that didn't. It was off by 78 K (16%; +58 K) in 18 lowest reported temperatures of growth, against 47 K for guessing, and by 267 K (50%; +255 K) in 8 of decomposition, or 126 K (24%; +37 K) with graphite, against 86 K. Temperatures outside 50 to 650 °C count as those ends, and without graphite 9 of the 15 precursors didn't decompose below 650 °C. Most of the processes that grew the metal burn the ligands of Ru, Rh or Ir, and none confirms the model's growth from a chloride, or of a silicide or an aluminide.", "The model also missed our pass mark on published processes for Co, Cu, Ni, Pt, W and four nitrides, with no silicide or aluminide among them. They were listed beforehand, but the model was then changed after runs on closely related cycles, and a few weren't calculated. In rev-vdW-DF2 it grew the metal in 13 of 15 that did (7 if every adsorbate crowds every other, and 4 in RPBE), though two of those were only a Cu precursor's own decomposition. The count stayed at 13 until more of nitrogen's steps were added, which made it 14, but that came after these results had been seen, so the gain is no test. It grew the metal in just 2 of 12 more that had been set aside as poorer tests. It grew a conducting nitride in 2 of 10 that did, and only from 450 °C. Of 28 that gave an oxide, another nitride or nothing, it wrongly grew the conductor in 11 (4 with that crowding), and nothing in 14. With O₂ or O₃ as the only co-reactant, all 12 processes of Co, Cu, Ni and W really gave oxides, but it gave the metal in 7. It was off by a mean 122 K (23% of the absolute temperature; +89 K with its sign) in 11 lowest reported temperatures of growth, most of all on the nitrides, against 79 K for guessing their median. In 11 temperatures of decomposition, many only bounds and none on Cu or Ni, it was off by 264 K (51%; +264 K), or 135 K (26%; +84 K) with graphite, against 66 K. Those figures count as 650 °C the 2 that didn't grow below that, and the 7 that didn't decompose (1 with graphite).", "Against the tabulated enthalpies of 26 whole reactions of 12 precursors (halides, carbonyls and RuO₄), for each molecule of precursor, the mean absolute error was 1.57 eV (47% of the mean size) in rev-vdW-DF2, 1.59 (47%) in r²SCAN+rVV10, 1.94 (57%) in optB88-vdW and 1.76 (52%) in RPBE. Every one was too far uphill in every method, so the methods' spread doesn't show this error. VASP repeated three of them in all but RPBE, and was a further 0.05 to 0.36 eV uphill (2% to 13% of the error). In rev-vdW-DF2, 93 differences between them of over 0.3 eV (5.1 on average) were 15% off, and 95% had the right sign. So rev-vdW-DF2 missed our pass mark (0.5 eV and 15%). For 3 that burn two precursors' ligands, the mean absolute error was 5.53 eV (8.9% of the mean size) in rev-vdW-DF2, 4.46 (7.1%) in r²SCAN+rVV10, 5.67 (9.1%) in optB88-vdW and 4.88 (7.8%) in RPBE. So rev-vdW-DF2 missed our pass mark (the same).", "Against 15 barriers of small molecules on Ru, Rh, Ir and NiAl, derived from measurements (three are those of functionals that match molecular beams, one of them RPBE), the mean absolute error was 0.41 eV (46% of the mean size) in rev-vdW-DF2, 0.50 (55%) in r²SCAN+rVV10, 0.35 (39%) in optB88-vdW and 0.16 (18%) in RPBE. On average rev-vdW-DF2 put the 7 from the gas 0.56 eV (77%) too low, the 5 splittings on the surface 0.29 eV (31%) too low and the 3 recombinations 0.28 eV (22%) too high. In rev-vdW-DF2, 29 differences between them of over 0.2 eV (0.87 on average) were 58% off, and 86% had the right sign. So rev-vdW-DF2 missed our pass mark (0.2 eV and 25%, with differences under 50% off and 85% right in sign). RPBE met it. Trends between faces are barely tested. No measured case had a halogen, a precursor or a large ligand, or was on Mo or a silicide.", "Against 9 binding energies of H, O and small molecules on Ru, Rh and Ir, derived from measurements, the mean absolute error was 0.33 eV (29% of the mean size) in rev-vdW-DF2, 0.49 (43%) in r²SCAN+rVV10, 0.33 (29%) in optB88-vdW and 0.29 (25%) in RPBE. In rev-vdW-DF2, all of them were too strong. RPBE's error is mostly that of NH₃ and two alkanes, which it binds too weakly or not at all. In rev-vdW-DF2, 7 differences between them of over 0.2 eV (0.61 on average) were 25% off, and 100% had the right sign. So rev-vdW-DF2 missed our pass mark (0.2 eV and 25%, with differences under 50% off and 85% right in sign). Trends between faces are barely tested. No measured case had a halogen, a precursor or a large ligand, or was on Mo or a compound."], "this_network": {"fragments": 80, "steps": {"with a saddle": 144, "with no saddle on their lowest proposed path": 5, "with an estimated top": 17, "dropped, since a fragment of theirs falls apart by itself": 3}, "layers": 13}, "how_steps_are_given": "Each functional's list is the reaction energy and the barrier (electronic, in eV), and log10 of the rate constant per second at 200, 300 and 400 °C. All are for the bare face, and count from reactants that lie apart, so crowding changes them. A rate is the constant times each reactant's coverage, and a landing's is for one site at its dose's pressure. The bonds and the prefactor are rev-vdW-DF2's, and the prefactor goes with the electronic barrier at 300 °C. The lists of fastest steps rank only scissions, chosen transfers and desorption, and not additions or most other reverse steps, which may be faster.", "cycle": {"simulation": "rev-vdW-DF2's at 300 °C", "outcome": "self-limited growth, with solid C favoured; a dose converts or removes nearly all of the main solid within reach, so the amounts may depend on that assumed depth", "its last cycle's balance for each Ta atom, to two figures, without traces but with side reactions, which an endless supply of gas can make huge": "Ta(CH3)3Cl2(g) + 9400 N2H4(g) → 0.011 Ta3N5(s) + 0.015 Ta4N5(s) + 0.18 Ta5N6(s) + 0.025 TaN(s) + 0.94 C2H2(g) + 19000 H2(g) + 9400 N2(g) + 1.1 CH4(g) + 2 HCl(g) + 0.056 NH3(g)", "doubt": "For its gases to leave at 300 °C, the model's crowding has to weaken their binding: HCl's by at least 1.5 eV and C2H2's by at least 1.5 eV. On a real face they may stay, or react in another way.", "route": "One closed route along that cycle's net flows, for one unit of Ta5N6. Others run beside it, so its net reaction needn't be the balance.", "net": {"reaction": "5 Ta(CH3)3Cl2(g) + 3 N2H4(g) → Ta5N6(s) + 15/2 C2H2(g) + 16 H2(g) + 10 HCl(g)", "electronic energy, and free energy at 200, 300 and 400 °C with each gas at 1 bar, in eV": {"rev-vdW-DF2": [14.72, -3.64, -6.56, -9.52], "r²SCAN+rVV10": [17.63, -0.72, -3.64, -6.61], "optB88-vdW": [14.9, -3.45, -6.37, -9.34], "RPBE": [17.27, -1.08, -4.01, -6.97]}, "agreement": "The functionals agree on the sign at 300 °C, where they differ by up to 2.92 eV, or 57% of its mean size."}, "doses": [{"dose": "Ta(CH3)3Cl2", "sum": "5 Ta(CH3)3Cl2(g) + 5 N* → 5 TaN(s) + 5/2 H2(g) + 10 HCl(g) + 15 CH2*", "steps": [{"step": "Ta(CH3)3Cl2(g) → Ta(CH3)3Cl2*", "times": "5", "rev-vdW-DF2": [-3.46, 0.0, 3.7, 3.6, 3.6], "r²SCAN+rVV10": [-3.8, 0.0, 3.7, 3.6, 3.6], "optB88-vdW": [-3.51, 0.0, 3.7, 3.6, 3.6], "RPBE": [-1.54, 0.0, 3.7, 3.6, 3.6]}, {"step": "Ta(CH3)3Cl2* → Ta(CH3)2Cl2* + CH3*", "times": "5", "note": "In DFT further bonds parted beyond its top.", "rev-vdW-DF2": [-1.11, 0.09, 12.2, 12.4, 12.5], "r²SCAN+rVV10": [-1.2, 0.03, 12.8, 12.8, 12.9], "optB88-vdW": [-1.08, 0.02, 12.9, 12.9, 12.9], "RPBE": [-1.01, 0.0, 13.0, 13.1, 13.1], "bonds_at_the_saddle": "Ta–C 2.99 Å", "log10_prefactor": 13.1}, {"step": "Ta(CH3)2Cl2* → Ta(CH3)Cl2* + CH3*", "times": "5", "rev-vdW-DF2": [-0.59, 0.33, 10.8, 11.4, 11.8], "r²SCAN+rVV10": [-0.65, 0.33, 10.8, 11.4, 11.8], "optB88-vdW": [-0.69, 0.25, 11.7, 12.1, 12.4], "RPBE": [-0.92, 0.17, 12.5, 12.8, 13.0], "bonds_at_the_saddle": "Ta–C 3.09 Å", "log10_prefactor": 14.3}, {"step": "Ta(CH3)Cl2* + N* → Ta(CH3)NCl2*", "times": "5", "rev-vdW-DF2": [-0.78, 0.38, 7.6, 8.4, 8.9], "r²SCAN+rVV10": [-0.8, 0.48, 6.5, 7.5, 8.1], "optB88-vdW": [-0.77, 0.42, 7.2, 8.0, 8.6], "RPBE": [-0.75, 0.47, 6.7, 7.6, 8.2], "bonds_at_the_saddle": "Ta–N 3.41 Å", "log10_prefactor": 11.7}, {"step": "Ta(CH3)NCl2* → TaNCl2* + CH3*", "times": "5", "rev-vdW-DF2": [-0.52, 0.49, 7.5, 8.4, 9.0], "r²SCAN+rVV10": [-0.59, 0.59, 6.4, 7.5, 8.2], "optB88-vdW": [-0.55, 0.56, 6.8, 7.8, 8.5], "RPBE": [-0.6, 0.69, 5.4, 6.7, 7.5], "bonds_at_the_saddle": "Ta–C 3.19 Å", "log10_prefactor": 12.7}, {"step": "TaNCl2* → TaNCl* + Cl*", "times": "5", "note": "Its lowest proposed path had no saddle. Any further barrier is the height of a pose on that path over the lowest one.", "rev-vdW-DF2": [-0.12, 9.0, 9.6, 10.1], "r²SCAN+rVV10": [-0.09, 0.42, 8.2, 9.0, 9.5], "optB88-vdW": [-0.06, 0.39, 8.5, 9.2, 9.7], "RPBE": [-0.1, 0.43, 8.1, 8.9, 9.5], "log10_prefactor": 12.7}, {"step": "TaNCl* → TaN* + Cl*", "times": "5", "rev-vdW-DF2": [0.15, 0.54, 6.5, 7.5, 8.2], "r²SCAN+rVV10": [0.17, 0.54, 6.5, 7.5, 8.2], "optB88-vdW": [0.07, 0.46, 7.4, 8.3, 8.9], "RPBE": [0.31, 0.61, 5.7, 6.9, 7.7], "bonds_at_the_saddle": "Ta–Cl 3.21 Å", "log10_prefactor": 12.3}, {"step": "TaN* → TaN(s), as at a kink, with no saddle by assumption", "times": "5", "reaction_energy_eV": {"rev-vdW-DF2": -1.39, "r²SCAN+rVV10": -1.53, "optB88-vdW": -1.29, "RPBE": -1.14}}, {"step": "CH3* → CH2* + H*", "times": "15", "rev-vdW-DF2": [-0.65, 0.55, 7.3, 8.1, 8.7], "r²SCAN+rVV10": [-0.64, 0.57, 7.0, 7.9, 8.5], "optB88-vdW": [-0.59, 0.62, 6.5, 7.5, 8.2], "RPBE": [-0.4, 0.72, 5.5, 6.6, 7.4], "bonds_at_the_saddle": "C–H 1.47 Å", "log10_prefactor": 12.9}, {"step": "Cl* + H* → HCl(g)", "times": "10", "note": "No minimum was found for HCl*, whose pieces stand for it.", "rev-vdW-DF2": [3.45, 3.45, -20.7, -14.4, -10.0], "r²SCAN+rVV10": [3.73, 3.73, -23.7, -16.8, -12.0], "optB88-vdW": [3.53, 3.53, -21.5, -15.0, -10.5], "RPBE": [2.86, 2.86, -14.4, -9.2, -5.5], "log10_prefactor": 16.0}, {"step": "2 H* → H2(g)", "times": "5/2", "note": "No minimum was found for H2*, whose pieces stand for it.", "rev-vdW-DF2": [1.92, 1.92, -4.5, -1.0, 1.4], "r²SCAN+rVV10": [2.09, 2.09, -6.3, -2.5, 0.2], "optB88-vdW": [1.9, 1.9, -4.3, -0.9, 1.6], "RPBE": [1.61, 1.61, -1.2, 1.7, 3.8], "log10_prefactor": 15.9}]}, {"dose": "N2H4", "sum": "5 TaN(s) + 3 N2H4(g) + 15 CH2* → Ta5N6(s) + 15/2 C2H2(g) + 27/2 H2(g) + 5 N*", "steps": [{"step": "N2H4(g) → N2H4*", "times": "3", "rev-vdW-DF2": [-2.03, 0.0, 5.2, 5.1, 5.1], "r²SCAN+rVV10": [-2.23, 0.0, 5.2, 5.1, 5.1], "optB88-vdW": [-2.05, 0.0, 5.2, 5.1, 5.1], "RPBE": [-1.17, 0.0, 5.2, 5.1, 5.1]}, {"step": "N2H4* → NH2NH* + H*", "times": "3", "rev-vdW-DF2": [-1.47, 0.51, 9.4, 10.1, 10.6], "r²SCAN+rVV10": [-1.53, 0.54, 9.2, 9.9, 10.4], "optB88-vdW": [-1.49, 0.53, 9.2, 9.9, 10.4], "RPBE": [-1.29, 0.5, 9.6, 10.3, 10.7], "bonds_at_the_saddle": "N–H 1.31 Å", "log10_prefactor": 14.6}, {"step": "NH2NH* → NHNH* + H*", "times": "3", "rev-vdW-DF2": [-1.62, 0.5, 9.1, 9.8, 10.2], "r²SCAN+rVV10": [-1.73, 0.53, 8.8, 9.5, 10.1], "optB88-vdW": [-1.63, 0.56, 8.5, 9.3, 9.8], "RPBE": [-1.5, 0.56, 8.5, 9.3, 9.8], "bonds_at_the_saddle": "N–H 1.30 Å", "log10_prefactor": 14.2}, {"step": "NHNH* → NHN* + H*", "times": "3", "rev-vdW-DF2": [-0.4, 1.27, 1.0, 3.1, 4.6], "r²SCAN+rVV10": [-0.44, 1.36, 0.0, 2.3, 3.9], "optB88-vdW": [-0.39, 1.31, 0.5, 2.7, 4.3], "RPBE": [-0.27, 1.24, 1.2, 3.3, 4.8], "bonds_at_the_saddle": "N–H 1.41 Å", "log10_prefactor": 14.3}, {"step": "NHN* → NH* + N*", "times": "3", "rev-vdW-DF2": [-1.6, 0.81, 5.3, 6.7, 7.7], "r²SCAN+rVV10": [-1.65, 0.91, 4.2, 5.9, 7.0], "optB88-vdW": [-1.76, 0.76, 5.8, 7.2, 8.1], "RPBE": [-1.81, 0.82, 5.2, 6.6, 7.6], "bonds_at_the_saddle": "N–N 2.00 Å", "log10_prefactor": 13.8}, {"step": "CH2* → CH* + H*", "times": "15/2", "rev-vdW-DF2": [-0.75, 0.37, 9.6, 10.2, 10.6], "r²SCAN+rVV10": [-0.84, 0.37, 9.6, 10.2, 10.6], "optB88-vdW": [-0.77, 0.36, 9.7, 10.3, 10.7], "RPBE": [-0.71, 0.38, 9.5, 10.1, 10.6], "bonds_at_the_saddle": "C–H 1.66 Å", "log10_prefactor": 13.5}, {"step": "CH2* + CH* → CH2CH*", "times": "15/2", "rev-vdW-DF2": [0.55, 1.72, -5.7, -2.4, -0.1], "r²SCAN+rVV10": [0.57, 1.85, -7.1, -3.6, -1.1], "optB88-vdW": [0.64, 1.67, -5.2, -2.0, 0.2], "RPBE": [0.74, 1.65, -4.9, -1.8, 0.4], "bonds_at_the_saddle": "C–C 2.55 Å", "log10_prefactor": 12.7}, {"step": "CH2CH* → C2H2* + H*", "times": "15/2", "rev-vdW-DF2": [-0.9, 0.38, 9.9, 10.6, 11.0], "r²SCAN+rVV10": [-0.91, 0.44, 9.3, 10.0, 10.6], "optB88-vdW": [-0.94, 0.33, 10.5, 11.0, 11.4], "RPBE": [-0.94, 0.32, 10.6, 11.1, 11.5], "bonds_at_the_saddle": "C–H 1.74 Å", "log10_prefactor": 13.9}, {"step": "C2H2* → C2H2(g)", "times": "15/2", "rev-vdW-DF2": [3.64, 3.64, -21.1, -14.5, -9.8], "r²SCAN+rVV10": [3.97, 3.97, -24.6, -17.4, -12.3], "optB88-vdW": [3.6, 3.6, -20.7, -14.1, -9.5], "RPBE": [2.92, 2.92, -13.5, -8.1, -4.4], "log10_prefactor": 17.5}, {"step": "NH* → H* + N*", "times": "3", "rev-vdW-DF2": [-0.04, 1.58, -2.6, 0.1, 2.0], "r²SCAN+rVV10": [-0.03, 1.64, -3.1, -0.3, 1.6], "optB88-vdW": [-0.07, 1.62, -3.0, -0.2, 1.8], "RPBE": [-0.02, 1.62, -2.9, -0.2, 1.8], "bonds_at_the_saddle": "N–H 1.46 Å", "log10_prefactor": 14.1}, {"step": "5 TaN(s) + N* → Ta5N6(s)", "reaction_energy_eV": {"rev-vdW-DF2": 0.7, "r²SCAN+rVV10": 0.81, "optB88-vdW": 0.7, "RPBE": 0.83}}, {"step": "2 H* → H2(g)", "times": "27/2", "values": "as above"}]}]}, "competing_reactions": {"fastest_steps_of_each_reactant_and_ligand": {"Ta(CH3)3Cl2*": [{"step": "Ta(CH3)3Cl2* → Ta(CH3)3Cl* + Cl*, with no saddle by assumption", "note": "Many starts of Ta(CH3)3Cl2* fell apart as they relaxed on the learned potential PET-MAD, so the simulation lets it split and rejoin with no saddle, beside any path that has one. DFT didn't test that.", "reaction_energy_eV": {"rev-vdW-DF2": -1.34, "r²SCAN+rVV10": -1.46, "optB88-vdW": -1.36, "RPBE": -1.46}}, {"step": "Ta(CH3)3Cl2* → Ta(CH3)2Cl2* + CH3*", "values": "as above"}, {"step": "Ta(CH3)3Cl2* → Ta(CH3)3Cl* + Cl*", "rev-vdW-DF2": [-1.34, 0.24, 10.4, 10.8, 11.1], "r²SCAN+rVV10": [-1.46, 0.23, 10.5, 10.9, 11.2], "optB88-vdW": [-1.36, 0.21, 10.7, 11.1, 11.4], "RPBE": [-1.46, 0.2, 10.8, 11.2, 11.4], "bonds_at_the_saddle": "Ta–Cl 2.92 Å", "log10_prefactor": 13.0}, {"step": "Ta(CH3)3Cl2* → Ta(CH3)3Cl2(g)", "rev-vdW-DF2": [3.46, 3.46, -15.9, -9.6, -5.3], "r²SCAN+rVV10": [3.8, 3.8, -19.5, -12.6, -7.7], "optB88-vdW": [3.51, 3.51, -16.5, -10.1, -5.6], "RPBE": [1.54, 1.54, 4.5, 7.2, 9.1], "log10_prefactor": 20.8}], "N2H4*": [{"step": "N2H4* → 2 NH2*", "rev-vdW-DF2": [-3.77, 0.27, 11.2, 11.5, 11.8], "r²SCAN+rVV10": [-4.01, 0.33, 10.5, 11.0, 11.4], "optB88-vdW": [-3.88, 0.24, 11.5, 11.8, 12.1], "RPBE": [-3.75, 0.28, 11.0, 11.5, 11.8], "bonds_at_the_saddle": "N–N 1.72 Å", "log10_prefactor": 13.9}, {"step": "N2H4* → NH2NH* + H*", "values": "as above"}, {"step": "N2H4* → N2H4(g)", "rev-vdW-DF2": [2.03, 2.03, -3.4, 0.2, 2.7], "r²SCAN+rVV10": [2.23, 2.23, -5.5, -1.5, 1.2], "optB88-vdW": [2.05, 2.05, -3.6, 0.0, 2.5], "RPBE": [1.17, 1.17, 5.8, 7.8, 9.2], "log10_prefactor": 18.1}], "CH3*": [{"step": "CH3* → CH2* + H*", "values": "as above"}, {"step": "CH3* → CH3(g)", "rev-vdW-DF2": [2.75, 2.75, -12.4, -7.5, -4.1], "r²SCAN+rVV10": [2.74, 2.74, -12.2, -7.4, -4.0], "optB88-vdW": [2.77, 2.77, -12.6, -7.7, -4.2], "RPBE": [2.31, 2.31, -7.7, -3.7, -0.8], "log10_prefactor": 16.7}]}, "the_precursor_alone": {"about": "One dose and purge of the precursor on the clean face at 400 °C, in rev-vdW-DF2's simulation.", "gases_given_off_less_taken_up_per_nm2": {"H2(g)": 32, "C2H2(g)": 11, "Ta(CH3)3Cl2(g)": -9.7, "TaCl5(g)": 3.8, "CH4(g)": 0.25, "C2H4(g)": 0.19, "HCl(g)": 0.12}, "left_on_each_nm2": {"C2*": 3.6, "H*": 0.15}, "doubt": "For its gases to leave at 400 °C, the model's crowding has to weaken their binding: C2H2's by at least 1.2 eV and TaCl5's by at least 1.6 eV. On a real face they may stay, or react in another way.", "one_of_its_routes": "3/5 TaN(s) + Ta(CH3)3Cl2(g) → 3/5 Ta2N(s) + 2/5 TaCl5(g) + 3/2 C2H2(g) + 3 H2(g)", "steps": [{"step": "Ta(CH3)3Cl2(g) → Ta(CH3)3Cl2*", "values": "as above"}, {"step": "Ta(CH3)3Cl2* → Ta(CH3)2Cl2* + CH3*", "values": "as above"}, {"step": "Ta(CH3)2Cl2* → Ta(CH3)Cl2* + CH3*", "values": "as above"}, {"step": "Ta(CH3)Cl2* → Ta(CH3)Cl* + Cl*", "rev-vdW-DF2": [-0.55, 0.18, 9.9, 10.3, 10.6], "r²SCAN+rVV10": [-0.51, 0.26, 9.1, 9.6, 10.0], "optB88-vdW": [-0.51, 0.22, 9.5, 9.9, 10.3], "RPBE": [-0.56, 0.29, 8.8, 9.4, 9.8], "bonds_at_the_saddle": "Ta–Cl 3.21 Å", "log10_prefactor": 11.9}, {"step": "Ta(CH3)Cl* → TaCl* + CH3*", "rev-vdW-DF2": [0.09, 0.63, 6.8, 7.9, 8.7], "r²SCAN+rVV10": [0.06, 0.59, 7.3, 8.3, 9.0], "optB88-vdW": [0.02, 0.6, 7.1, 8.2, 8.9], "RPBE": [-0.03, 0.69, 6.2, 7.4, 8.3], "bonds_at_the_saddle": "Ta–C 3.04 Å", "log10_prefactor": 13.5}, {"step": "TaCl* → Ta* + Cl*", "times": "3/5", "rev-vdW-DF2": [0.49, 0.74, 4.4, 5.8, 6.8], "r²SCAN+rVV10": [0.55, 0.79, 3.9, 5.3, 6.4], "optB88-vdW": [0.49, 0.73, 4.6, 5.9, 6.9], "RPBE": [0.77, 0.92, 2.5, 4.2, 5.4], "bonds_at_the_saddle": "Ta–Cl 3.13 Å", "log10_prefactor": 12.3}, {"step": "TaCl* + Cl* → TaCl2*", "times": "2/5", "rev-vdW-DF2": [0.27, 0.49, 7.2, 8.1, 8.7], "r²SCAN+rVV10": [0.28, 0.47, 7.4, 8.3, 8.9], "optB88-vdW": [0.3, 0.51, 7.0, 7.9, 8.6], "RPBE": [0.3, 0.58, 6.2, 7.3, 8.1], "bonds_at_the_saddle": "Ta–Cl 3.07 Å", "log10_prefactor": 12.4}, {"step": "TaCl2* + Cl* → TaCl3*", "times": "2/5", "rev-vdW-DF2": [0.51, 0.76, 4.4, 5.8, 6.8], "r²SCAN+rVV10": [0.54, 0.82, 3.8, 5.3, 6.4], "optB88-vdW": [0.47, 0.75, 4.5, 5.9, 6.9], "RPBE": [0.56, 0.86, 3.4, 5.0, 6.1], "bonds_at_the_saddle": "Ta–Cl 3.25 Å", "log10_prefactor": 12.5}, {"step": "TaCl3* + Cl* → TaCl4*", "times": "2/5", "rev-vdW-DF2": [0.67, 0.86, 3.0, 4.6, 5.7], "r²SCAN+rVV10": [0.73, 0.95, 2.1, 3.8, 5.0], "optB88-vdW": [0.72, 0.91, 2.5, 4.2, 5.4], "RPBE": [0.79, 0.95, 2.0, 3.8, 5.0], "bonds_at_the_saddle": "Ta–Cl 3.22 Å", "log10_prefactor": 12.2}, {"step": "TaCl4* + Cl* → TaCl5*, with no saddle by assumption", "times": "2/5", "note": "Many starts of TaCl5* fell apart as they relaxed on the learned potential PET-MAD, so the simulation lets it split and rejoin with no saddle, beside any path that has one. DFT didn't test that.", "reaction_energy_eV": {"rev-vdW-DF2": 1.78, "r²SCAN+rVV10": 1.93, "optB88-vdW": 1.76, "RPBE": 1.73}}, {"step": "TaCl5* → TaCl5(g)", "times": "2/5", "rev-vdW-DF2": [4.15, 4.15, -25.9, -18.3, -13.1], "r²SCAN+rVV10": [4.55, 4.55, -30.1, -21.8, -16.1], "optB88-vdW": [4.25, 4.25, -26.9, -19.2, -13.8], "RPBE": [2.21, 2.21, -5.2, -1.3, 1.4], "log10_prefactor": 18.2}, {"step": "CH3* → CH2* + H*", "times": "3", "values": "as above"}, {"step": "CH2* → CH* + H*", "times": "3/2", "values": "as above"}, {"step": "CH2* + CH* → CH2CH*", "times": "3/2", "values": "as above"}, {"step": "CH2CH* → C2H2* + H*", "times": "3/2", "values": "as above"}, {"step": "C2H2* → C2H2(g)", "times": "3/2", "values": "as above"}, {"step": "2 H* → H2(g)", "times": "3", "values": "as above"}, {"step": "Ta* → Ta(s)", "times": "3/5", "reaction_energy_eV": {"rev-vdW-DF2": -1.59, "r²SCAN+rVV10": -1.78, "optB88-vdW": -1.56, "RPBE": -1.72}}, {"step": "2 TaN(s) → Ta2N(s) + N*", "times": "3/10", "reaction_energy_eV": {"rev-vdW-DF2": 0.68, "r²SCAN+rVV10": 0.75, "optB88-vdW": 0.69, "RPBE": 0.36}}, {"step": "4/5 Ta(s) + N* → 1/5 Ta4N5(s)", "times": "3/4", "reaction_energy_eV": {"rev-vdW-DF2": -0.67, "r²SCAN+rVV10": -0.7, "optB88-vdW": -0.65, "RPBE": -0.39}}, {"step": "1/3 Ta4N5(s) → 2/3 Ta2N(s) + N*", "times": "9/20", "reaction_energy_eV": {"rev-vdW-DF2": 0.13, "r²SCAN+rVV10": 0.13, "optB88-vdW": 0.16, "RPBE": -0.11}}]}, "by_thermodynamics": {"about": "Each reactant's most favourable overall reaction by itself or with the film, whatever its rate, among the calculated solids and this network's gases, by rev-vdW-DF2's free energy at 300 °C.", "Ta(CH3)3Cl2": {"reaction": "Ta(CH3)3Cl2(g) → 3/5 TaC(s) + 3/20 C(s) + 2/5 TaCl5(g) + 9/4 CH4(g)", "electronic energy, and free energy at 200, 300 and 400 °C with each gas at 1 bar, in eV": {"rev-vdW-DF2": [-2.52, -3.25, -3.4, -3.54], "r²SCAN+rVV10": [-2.43, -3.16, -3.31, -3.45], "optB88-vdW": [-2.39, -3.12, -3.26, -3.4], "RPBE": [-2.28, -3.01, -3.16, -3.29]}, "agreement": "The functionals agree on the sign at 300 °C, where they differ by up to 0.24 eV, or 7% of its mean size."}, "N2H4": {"reaction": "10 TaN(s) + N2H4(g) → 2 Ta5N6(s) + 2 H2(g)", "electronic energy, and free energy at 200, 300 and 400 °C with each gas at 1 bar, in eV": {"rev-vdW-DF2": [-1.92, -3.01, -3.12, -3.24], "r²SCAN+rVV10": [-1.81, -2.9, -3.02, -3.14], "optB88-vdW": [-2.19, -3.28, -3.4, -3.52], "RPBE": [-1.18, -2.27, -2.39, -2.51]}, "agreement": "The functionals agree on the sign at 300 °C, where they differ by up to 1.01 eV, or 34% of its mean size."}}, "decomposition_in_the_gas": {"method": "Single points in Gaussian bases in our DFT code, on PBE0-D3(BJ) structures, for the single steps that a search with the learned potential OrbMol-v2 found likeliest. Saddles have transition-state theory's rates, and bonds that break without one a ceiling, from rejoining at every collision. The rates are for 10 Pa of the vapour in 100 Pa of N2, and are forward ones alone, so less is lost where the products rejoin. Surfaces, chains and routes of several steps aren't counted, and can be far faster. Against 5 measured rates of silanes' and aluminium alkyls' eliminations at high pressure, the rates were off by a mean factor of 18.1 in ωB97M-V, 19.8 in PBE0-D3(BJ) and 86.0 in r²SCAN-D4. As free-energy barriers, in ωB97M-V, 8 differences between them of over 0.2 eV (0.68 on average) were 29% off, and 100% had the right sign. So ωB97M-V missed our pass mark (tenfold, with differences under 50% off and 85% right in sign). No transition metal's rate was checked, nor the slowing at low pressure. These rates aren't in the simulation.", "Ta(CH3)3Cl2": {"fastest_at_400_°C": "Ta(CH3)3Cl2 → Ta(CH2)(CH3)Cl2 + CH4", "doubts": ["The total lacks Ta(CH3)3Cl2 → Ta(CH3)Cl2 + C2H6, which has no rate but may be faster."], "log10 of the calculated channels' forward rate per second at 200, 300 and 400 °C": {"ωB97M-V": [-5.2, -1.8, 0.7], "PBE0-D3(BJ)": [-3.7, -0.6, 1.6], "r²SCAN-D4": [-3.6, -0.5, 1.7], "ωB97M(2)": [-4.0, -0.9, 1.4], "CCSD(T)": [-3.5, -0.4, 1.7]}}, "N2H4": {"fastest_at_400_°C": "N2H4 → 2 NH2", "doubts": ["The total lacks N2H4 → NHNH + H2, which has no rate but may be faster."], "log10 of a ceiling on the calculated channels' forward rate per second at 200, 300 and 400 °C": {"ωB97M-V": [-16.7, -11.6, -8.0], "PBE0-D3(BJ)": [-16.1, -11.1, -7.6], "r²SCAN-D4": [-13.5, -9.0, -5.9], "ωB97M(2)": [-16.8, -11.7, -8.1], "CCSD(T)": [-15.6, -10.7, -7.3]}}}}, "simulated_growth": {"about": "Simulated every 25 °C. Growth is the metal's atoms a nm² in the last cycle, and counts from 0.15. It's unlimited, as in chemical vapour deposition, if it's over 30 or if a dose of the precursor by itself still deposits over a quarter as much after 200 to 1,900 s of it, on the shared steps, which lack any traps or routes that this cycle's add. That deposit may then still be changing, by tenfold or more. What one reactant deposits otherwise is named at about that share, and etching is a net loss of the metal. Such rates assume an endless supply of gas. Self-limited growth needn't be saturated, since the cycle may clear the residues that stop a reactant by itself. A window is where growth is self-limited, the metal's share of the deposit is within 9 at.% of the film's, the precursor doesn't go on depositing with its residues, and no foreign solid is named. One is named only if it's favoured at the end of every dose (in unlimited growth, of the precursor's), among the elements and the incomplete set of compounds, nearly all binary, that were calculated. The face also has to hold over one atom a nm² of each of its foreign elements, even if only in whole ligands, so a solid may be favoured within a window too. Of several, the one that gains most for each of its atoms is named, though another may be more stable. Where the cycles swing, and no solid passes that test in all of them, one that passes it in over half of them is named. Wherever growth passed those tests as self-limited, up to five cycles were also run with the precursor's dose 100 times as long, and likewise with that of any co-reactant with Al or Zn. The precursor's part of a deposit is its metal, and that co-reactant's is all the rest. Unless that part was then under 4.5 atoms a nm², or under 7.5 times the usual growth, whole runs followed with the dose 10 and 100 times as long, and one that swings gives its mean. A rise from one length to the next is steep if each usual dose's length adds over 0.15 atoms a nm², and over a quarter of the usual growth. Growth doesn't count as self-limited where that part passes 45 atoms a nm² (80 for the precursor on a metal, with a co-reactant of Si or B, or with one of Al or Zn where the precursor alone deposits under 0.15) with or after a steep rise, even if it then levels off. Where the hundredfold dose gave under 45, but over 13.5 and over 22.5 times the usual growth, a dose 1,000 times as long was run too, which counts only if its own rise is steep. All those runs start from the clean face, which a longer dose can poison sooner, so a rise can be missed. The amounts are given up to 400 °C, and not for the further runs. All four functionals put every checked deposition from a halide, a carbonyl or RuO4 too far uphill, by about half of its enthalpy's mean size, so a lack of growth, or etching, may be false even where they agree.", "doubt": "On a nitride the model has only some of the states through which a real cycle may run, and the metal has to lose its halogens and organic ligands before it joins the film. That can decide the outcome, so a lack of growth may be false. Any metal from the precursor by itself grows at this compound face's rates, though it would soon cover the face, so such growth may be false. The precursor's carbon has no sink in the model's main runs, so any that stays shuts the face, and limits the growth by assumption. A lack of deposition by the precursor alone, or a window's upper end, is therefore no sign that it's stable. In the other limit, if its carbon can also become graphite with no barrier, which may be too easy, the precursor alone first goes on depositing at 300 °C in rev-vdW-DF2. Only bare C atoms and chains become graphite, so any other fragments can jam the face, and delay that by over 100 K. Growth counts as self-limited at 450 to 650 °C in rev-vdW-DF2; 525 to 650 °C in r²SCAN+rVV10; 425 to 650 °C in optB88-vdW, though it's unlimited at a lower temperature. Only thresholds tell the two apart, so it may still rise in step with the dose. In rev-vdW-DF2 at 200 to 300 and 400 °C a dose converts or removes nearly all of the main solid in the one layer within reach, so with a deeper reach it might go on.", "rev-vdW-DF2": {"outcomes": {"50 to 175 °C": "no growth of TaN, with solid C favoured", "200 to 250 °C": "no growth of TaN, with solid C favoured; a dose converts or removes nearly all of the main solid within reach, so the amounts may depend on that assumed depth", "275 to 300 °C": "self-limited growth, with solid C favoured; a dose converts or removes nearly all of the main solid within reach, so the amounts may depend on that assumed depth", "325 to 375 °C": "unlimited growth, with solid C favoured", "400 °C": "unlimited growth, with solid C favoured; a dose converts or removes nearly all of the main solid within reach, so the amounts may depend on that assumed depth", "425 °C": "unlimited growth, with solid C favoured; a dose converts or removes nearly all of the main solid within reach, so the amounts may depend on that assumed depth; the precursor by itself deposits more if its residues can form Ta2C", "450 to 475 °C": "self-limited growth, with solid C favoured; a dose converts or removes nearly all of the main solid within reach, so the amounts may depend on that assumed depth; the precursor by itself deposits more if its residues can form Ta2C", "500 °C": "self-limited growth, with solid C favoured; a dose converts or removes nearly all of the main solid within reach, so the amounts may depend on that assumed depth; the precursor by itself deposits more if its residues can form TaC", "525 to 550 °C": "self-limited growth, with solid C favoured; a dose converts or removes nearly all of the main solid within reach, so the amounts may depend on that assumed depth", "575 to 650 °C": "self-limited growth; a dose converts or removes nearly all of the main solid within reach, so the amounts may depend on that assumed depth"}, "°C": [100, 150, 200, 250, 300, 350, 400], "Ta in a cycle": [0, 0, 0.0067, 0.049, 0.48, 0.78, 1.1], "N in a cycle": [0, 0, 0.0093, 0.059, 0.58, 0.93, 1.2], "Ta from the precursor alone, with no sink for its carbon": [0, 0, 0, 0, 0.039, 0.46, 0.88], "Ta from the precursor alone, if its residues can form solids, and its carbon graphite, with no barrier": [0, 0, 0, 0, 0.46, 1.5, 7.1], "still_changing_in_the_last_cycle": "175 °C", "C left in broken ligands by its first dose": [5.3, 6.2, 8.6, 9.3, 9.2, 7.9, 7.2], "at_250_°C_where_the_cycles_give_no_growth": {"left_on_each_nm2": {"CH2*": 8.7, "H*": 3.6, "N*": 3.3, "NH*": 0.32}, "most_limiting_step": "CH2* + CH* → CH2CH*, in the dose and purge of N2H4. Its barrier on the bare face is 1.72 eV. Made ten times faster both ways, it raises the growth a few cycles later from 0.049 to 0.094, the most of 35 tried that pile up no residue. Over the last 20 of 200 more cycles the mean growth is 0.1 with that haste, and 0.049 without."}}, "r²SCAN+rVV10": {"outcomes": {"50 °C": "no growth of TaN", "75 to 275 °C": "no growth of TaN, with solid C favoured", "300 to 350 °C": "self-limited growth, off the film's composition, with solid C favoured", "375 to 400 °C": "unlimited growth, off the film's composition, with solid C favoured", "425 °C": "unlimited growth, with solid C favoured", "450 °C": "unlimited growth, with solid C favoured; a dose converts or removes nearly all of the main solid within reach, so the amounts may depend on that assumed depth", "475 °C": "unlimited growth, with solid C favoured; a dose converts or removes nearly all of the main solid within reach, so the amounts may depend on that assumed depth; the precursor by itself deposits more if its residues can form Ta2C", "500 °C": "growth, with solid C favoured; a dose converts or removes nearly all of the main solid within reach, so the amounts may depend on that assumed depth; the deposit rises steeply with a longer dose of Ta(CH3)3Cl2, to several layers; the precursor by itself deposits more if its residues can form Ta2C", "525 °C": "self-limited growth, with solid C favoured; a dose converts or removes nearly all of the main solid within reach, so the amounts may depend on that assumed depth; the precursor by itself deposits more if its residues can form Ta2C", "550 °C": "self-limited growth; a dose converts or removes nearly all of the main solid within reach, so the amounts may depend on that assumed depth; the precursor by itself deposits more if its residues can form Ta2C", "575 to 650 °C": "self-limited growth; a dose converts or removes nearly all of the main solid within reach, so the amounts may depend on that assumed depth"}, "°C": [100, 150, 200, 250, 300, 350, 400], "Ta in a cycle": [0, 0, 0.006, 0.025, 0.25, 0.77, 0.78], "N in a cycle": [0, 0, 0.019, 0.038, 0.39, 1.2, 1.2], "Ta from the precursor alone, with no sink for its carbon": [0.0097, 0, 0, 0, 0, 0.066, 0.45], "Ta from the precursor alone, if its residues can form solids, and its carbon graphite, with no barrier": [0.0097, 0, 0, 0, 0, 0.85, 1.5], "still_changing_in_the_last_cycle": "200 °C", "C left in broken ligands by its first dose": [5.2, 5.7, 6.8, 9.1, 9.3, 9.1, 7.8], "at_275_°C_where_the_cycles_give_no_growth": {"left_on_each_nm2": {"CH2*": 8.7, "H*": 3.8, "N*": 2.0, "NH*": 1.6}, "most_limiting_step": "CH2* + CH* → CH2CH*, in the dose and purge of N2H4. Its barrier on the bare face is 1.85 eV. Made ten times faster both ways, it raises the growth a few cycles later from 0.075 to 0.12, the most of 35 tried that pile up no residue. Over the last 20 of 200 more cycles the mean growth is 0.12 with that haste, and 0.075 without."}}, "optB88-vdW": {"outcomes": {"50 °C": "no growth of TaN", "75 to 250 °C": "no growth of TaN, with solid C favoured", "275 °C": "self-limited growth, off the film's composition, with solid C favoured", "300 to 400 °C": "unlimited growth, off the film's composition, with solid C favoured", "425 °C": "self-limited growth, with solid C favoured; a dose converts or removes nearly all of the main solid within reach, so the amounts may depend on that assumed depth; the precursor by itself deposits more if its residues can form TaC", "450 to 500 °C": "self-limited growth, with solid C favoured; a dose converts or removes nearly all of the main solid within reach, so the amounts may depend on that assumed depth; the precursor by itself deposits more if its residues can form Ta2C", "525 to 575 °C": "self-limited growth, with solid C favoured; a dose converts or removes nearly all of the main solid within reach, so the amounts may depend on that assumed depth", "600 to 650 °C": "self-limited growth; a dose converts or removes nearly all of the main solid within reach, so the amounts may depend on that assumed depth"}, "°C": [100, 150, 200, 250, 300, 350, 400], "Ta in a cycle": [0, 0, 0, 0.033, 0.26, 0.27, 0.24], "N in a cycle": [0, 0, 0, 0.054, 0.42, 0.43], "Ta from the precursor alone, with no sink for its carbon": [0, 0, 0, 0, 0.094, 0.28, 0.26], "Ta from the precursor alone, if its residues can form solids, and its carbon graphite, with no barrier": [0, 0, 0, 0, 1.1, 2.0, 18], "still_changing_in_the_last_cycle": "175 °C", "C left in broken ligands by its first dose": [5.4, 6.4, 8.1, 9.3, 8.9, 7.4, 7.2], "at_250_°C_where_the_cycles_give_no_growth": {"left_on_each_nm2": {"CH2*": 8.9, "H*": 3.6, "N*": 1.8, "NH*": 1.8}, "most_limiting_step": "CH3* + H* → CH4*, in the dose and purge of N2H4. Its barrier on the bare face is 1.21 eV. Made ten times faster both ways, it raises the growth a few cycles later from 0.033 to 0.11, the most of 41 tried that pile up no residue. Over the last 20 of 200 more cycles the mean growth is 0.12 with that haste, and 0.033 without."}}, "RPBE": {"outcomes": {"50 to 450 °C": "no growth of TaN, with solid C favoured", "475 to 500 °C": "no growth of TaN", "525 to 650 °C": "no growth of TaN; a dose converts or removes nearly all of the main solid within reach, so the amounts may depend on that assumed depth"}, "°C": [100, 150, 200, 250, 300, 350, 400], "Ta in a cycle": [0, 0, 0, 0, 0.007, 0.0085, 0.013], "N in a cycle": [0, 0.0074, 0, 0.0059, 0.011, 0.014, 0.021], "Ta from the precursor alone, with no sink for its carbon": [0.01, 0, 0, 0, 0, 0.0052, 0.011], "Ta from the precursor alone, if its residues can form solids, and its carbon graphite, with no barrier": [0.01, 0, 0, 0, 0, 0.034, 0.11], "still_changing_in_the_last_cycle": "400 to 500 °C", "C left in broken ligands by its first dose": [4.1, 3.0, 2.6, 2.4, 2.3, 2.3, 2.3], "at_400_°C_where_the_cycles_give_no_growth": {"left_on_each_nm2": {"N*": 3.6, "C2*": 2.1, "CH*": 1.3, "C*": 0.054}, "most_limiting_step": "C* + N* → CN*, in the dose and purge of N2H4. Its barrier on the bare face is 2.18 eV. Made ten times faster both ways, it raises the growth a few cycles later from 0.012 to 0.03, the most of 2 tried that pile up no residue. Over the last 20 of 200 more cycles the mean growth is 0.018 with that haste, and 0.0073 without."}}, "rev-vdW-DF2, if every adsorbate crowds every other": {"50 to 75 °C": "no growth of TaN", "100 to 300 °C": "no growth of TaN, with solid C favoured", "325 °C": "self-limited growth, off the film's composition, with solid C favoured", "350 to 375 °C": "unlimited growth, off the film's composition, with solid C favoured", "400 °C": "unlimited growth, with solid C favoured", "425 °C": "growth, with solid C favoured; the deposit rises steeply with a longer dose of Ta(CH3)3Cl2, to several layers", "450 °C": "growth, off the film's composition, with solid C favoured; the deposit rises steeply with a longer dose of Ta(CH3)3Cl2, to several layers", "475 °C": "unlimited growth, with solid C favoured", "500 to 550 °C": "unlimited growth, with solid C favoured; a dose converts or removes nearly all of the main solid within reach, so the amounts may depend on that assumed depth", "575 to 650 °C": "self-limited growth; a dose converts or removes nearly all of the main solid within reach, so the amounts may depend on that assumed depth"}, "rev-vdW-DF2, if a metal atom can join or leave the film with one halogen, as at a kink": {"50 to 175 °C": "no growth of TaN, with solid C favoured", "200 to 250 °C": "no growth of TaN, with solid C favoured; a dose converts or removes nearly all of the main solid within reach, so the amounts may depend on that assumed depth", "275 to 300 °C": "self-limited growth, with solid C favoured; a dose converts or removes nearly all of the main solid within reach, so the amounts may depend on that assumed depth", "325 to 375 °C": "unlimited growth, with solid C favoured", "400 °C": "unlimited growth, with solid C favoured; a dose converts or removes nearly all of the main solid within reach, so the amounts may depend on that assumed depth", "425 °C": "unlimited growth, with solid C favoured; a dose converts or removes nearly all of the main solid within reach, so the amounts may depend on that assumed depth; the precursor by itself deposits more if its residues can form Ta2C", "450 to 475 °C": "self-limited growth, with solid C favoured; a dose converts or removes nearly all of the main solid within reach, so the amounts may depend on that assumed depth; the precursor by itself deposits more if its residues can form Ta2C", "500 °C": "self-limited growth, with solid C favoured; a dose converts or removes nearly all of the main solid within reach, so the amounts may depend on that assumed depth; the precursor by itself deposits more if its residues can form TaC", "525 to 550 °C": "self-limited growth, with solid C favoured; a dose converts or removes nearly all of the main solid within reach, so the amounts may depend on that assumed depth", "575 to 650 °C": "self-limited growth; a dose converts or removes nearly all of the main solid within reach, so the amounts may depend on that assumed depth"}}, "one_simulated_cycle": {"about": "Cycle 30 of rev-vdW-DF2's simulation at 300 °C, on each nm². Only the largest amounts are given.", "doses": [{"dose": "Ta(CH3)3Cl2", "gases_given_off_less_taken_up": {"HCl(g)": 0.87, "H2(g)": 0.77, "Ta(CH3)3Cl2(g)": -0.48, "C2H2(g)": 0.084}, "left_after_its_purge": {"CH2*": 4.2, "N*": 3.5, "H*": 2.3, "C2*": 2.2, "Cl*": 0.33, "NH*": 0.077}, "change_in_solids": {"TaN(s)": 2.5, "Ta5N6(s)": -0.36, "Ta3N5(s)": -0.048}}, {"dose": "N2H4", "gases_given_off_less_taken_up": {"H2(g)": 9000, "N2H4(g)": -4500, "N2(g)": 4500, "CH4(g)": 0.54, "C2H2(g)": 0.37, "HCl(g)": 0.095, "NH3(g)": 0.027}, "left_after_its_purge": {"H*": 3.5, "N*": 3.5, "CH2*": 2.7, "C2*": 2.3, "Cl*": 0.23, "CH*": 0.18}, "change_in_solids": {"TaN(s)": -2.5, "Ta5N6(s)": 0.45, "Ta3N5(s)": 0.053, "Ta4N5(s)": 0.027}}]}, "simulated_window_up_to_400_°C": {"rev-vdW-DF2": "none", "r²SCAN+rVV10": "none", "optB88-vdW": "none", "RPBE": "none", "agreement": "No functional has one.", "rev-vdW-DF2, if every adsorbate crowds every other": "none", "rev-vdW-DF2, if a metal atom can join or leave the film with one halogen, as at a kink": "none", "self-limited growth, without the window's other conditions": {"rev-vdW-DF2": "275 to 300 °C", "r²SCAN+rVV10": "300 to 350 °C", "optB88-vdW": "275 °C", "RPBE": "none"}}}